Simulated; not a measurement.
{"formula": "YNiSb", "space_group": "F-43m", "property": "relaxed structure and ground state", "method": {"name": "PBEsol", "program": "dft", "in_general": "The crystal is relaxed with density functional theory in a plane-wave PAW code, using PBEsol, a GGA functional, with spin. DFT starts from a learned potential's guess (PET-MAD or PET-OMat) where that lies near the starting structure, and from the starting structure too where the guess goes far. A few collinear magnetic orders are tried wherever a moment survives, and the relaxation keeps the starting symmetry unless such an order lowers it. All this is at 0 K, for perfectly ordered crystals, without zero-point energy, spin–orbit coupling, a Hubbard U or long-range dispersion forces."}, "structure": {"cell": {"a": 6.27}, "sites": [["Y", "4a", 0, 0, 0], ["Ni", "4c", 0.25, 0.25, 0.25], ["Sb", "4b", 0.5, 0.5, 0.5]], "relaxed_in": "PBEsol", "starting_structure": "a measured one from the Crystallography Open Database", "before_relaxation": {"space_group": "F-43m", "cell": {"a": 6.312}, "sites": [["Y", "4a", 0, 0, 0], ["Ni", "4c", 0.25, 0.25, 0.25], ["Sb", "4b", 0.5, 0.5, 0.5]]}}, "values": {"volume_Å3_per_atom": 20.54, "density_g_per_cm3": 7.26, "formation_energy_eV_per_atom": -0.951, "band_gap_eV": 0.31, "least_direct_gap_eV": 1.24, "magnetic_order": "none"}, "measured": ["Measured at an unlisted temperature: a = 6.312 Å (Proc. Rare Earth Res. Conf., 11th 2, 642, 1974; COD 1523479). The relaxed volume is 2.0% smaller."], "notes_on_the_results": {"notes": ["Relaxed YNiSb: space group F-43m, 3 atoms in the primitive cell, 20.54 Å³ per atom, 7.26 g/cm³", "Neighbours: Y has 4 Ni at 2.72 Å and 6 Sb at 3.14 Å. Ni has 4 Y at 2.72 Å and 4 Sb at 2.72 Å. Sb has 4 Ni at 2.72 Å and 6 Y at 3.14 Å.", "Formation energy: −0.951 eV per atom, from hcp Y (space group P6_3/mmc), ferromagnetic fcc Ni (space group Fm-3m) and rhombohedral Sb (space group R-3m).", "Magnetism: no moments survive from a start with parallel spins.", "Band gap (PBEsol): 0.31 eV, indirect, from Γ to X. The least direct gap is 1.24 eV, at a point near k = (0.17, 0.06, 0). Here k is in the reciprocal axes of the conventional cell."]}, "run_times": {"this_calculation": ["PBEsol single point, 5 runs (3 atoms): from 1 s (9×9×9 k-mesh) to 4 s (5×5×5 k-mesh, spin-polarised) on 4 vCPUs, summing to 11 s.", "PBEsol relaxation (3 atoms, 7×7×7 k-mesh, 5 steps): 7 s on 4 vCPUs (Intel Xeon).", "PBEsol single point with band energies, 3 runs (3 atoms, 7×7×7 k-mesh): from 1 s (bands at 11 k-points) to 2 s (bands at 15 k-points) on 4 vCPUs, summing to 5 s.", "Together these used 92 vCPU-seconds."]}}